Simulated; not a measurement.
{"formula": "ZrGa3", "space_group": "I4/mmm", "property": "Seebeck coefficient against doping and temperature", "of": {"carriers": "holes"}, "method": {"name": "Boltzmann equation at a constant relaxation time, on r²SCAN's bands with spin–orbit coupling", "program": "The DFT code and BoltzTraP2 26.3.1", "known_error": "In our tests on six undoped semimetals at 300 K, it had the wrong sign in four, and missed the measured coefficients by 9 to 177 μV/K. In later tests with the DFT code on ScAs and WSi₂, whose bands overlap by over 1 eV, it had the right signs, and missed their small coefficients by up to 7 μV/K. Our only test on a doped crystal whose bands overlap by over 0.1 eV in r²SCAN was Cu₃SbSe₄, which is really a semiconductor, and there it missed measured coefficients by up to 340 μV/K."}, "notes": ["Each mass is that of one parabolic band with as many holes and the same conductivity or Seebeck coefficient. Those are of the holes alone, and count the undoped crystal's own among them. The Seebeck mass is null where no such band was found.", "The values without an axis are for grains of all orientations side by side.", "While one sign of carrier conducts, the coefficient depends on how the relaxation time changes with energy, and not on its length. The second set of values has scattering in proportion to the density of states, which in doped crystals missed measurements by more, nearly always falling short, and sometimes had the wrong sign. Among undoped semimetals it had the measured sign in CoSi, NbP, NbAs, TaAs and ScAs, but on r²SCAN's bands not in Fe₂VAl.", "Doping only moves the Fermi level in the static crystal's bands, which is crude at 10²¹ per cm³. Phonon drag and polarons are left out, and whether the crystal can be so doped or so heated isn't calculated."], "caution": "Some of these results are doubtful; see the notes after them.", "structure": {"cell": {"a": 3.951, "c": 17.465}, "sites": [["Zr", "4e", 0, 0, 0.1184], ["Ga", "4c", 0, 0.5, 0], ["Ga", "4d", 0, 0.5, 0.25], ["Ga", "4e", 0, 0, 0.3767]], "relaxed_in": "r²SCAN", "starting_structure": "a calculated one from the Materials Project"}, "values": {"seebeck_coefficient_microvolt_per_K": null}, "ground_state": {"method": "r²SCAN", "program": "dft", "energy_above_hull_meV_per_atom": 0, "magnetic_order": "none"}, "notes_on_the_results": {"notes": ["The interpolation misses further points by about 14 meV, which is more than our check allows. So the figures are only a guide, and aren't counted as this crystal's values.", "The undoped crystal's own electrons and holes change the coefficient by 10 μV/K or more up to 10²¹ per cm³ at 300 K, up to 10²¹ at 600 K and up to 10²¹ at 900 K, and the second set's often at heavier doping and lower temperature too. Those values, of which some even have their sign reversed, hang on the overlap, and on giving electrons and holes the same relaxation time.", "The bands have an overlap of 2.30 eV, against an overlap of 2.22 eV without spin–orbit coupling. A narrow gap or an overlap can change much with the method, and these results with it.", "Within 0.3 eV of their top, the valence bands have maxima at Γ (one valley), at a point near k = (0.3, 0.04, 0.93) (8 valleys, 0.07 eV lower) and at a point near k = (0.46, 0, 0.62) (8 valleys, 0.09 eV lower). Here k is in the reciprocal axes of the conventional cell. Valleys with a barrier of under 15 meV between them count as one.", "BoltzTraP2 interpolated the bands from 798 k-points that symmetry leaves distinct, and misses further points in and around the overlap by about 14 meV.", "If the real crystal has a gap, even HSE06 may leave it too narrow or closed, since the structure was relaxed without one, which can move the bonds that set it.", "The undoped values hang on the overlap, and the coefficient above all on the assumption that electrons and holes have the same relaxation time.", "The highest power factor is sought among the dopings of 10¹⁷ to 10²¹ per cm³ that give the coefficient the carriers' own sign, and leave the Fermi level within 0.5 eV of the overlap. At 300 and 600 K it is still rising at one of those limits. At 900 K there is no such doping. At 300 and 600 K its coefficient is under 100 μV/K in size, so the carriers' own conduction of heat would leave a poor thermoelectric."]}, "run_times": {"this_property": ["r²SCAN+SOC single point with band energies, 4 runs (8 atoms, 512 k-points): from 15 s (bands at 48 k-points) to 32 s (bands at 261 k-points) on 16 vCPUs (AMD EPYC), summing to 1.8 min.", "BoltzTraP2, band interpolation and Boltzmann transport (8 atoms, 15 bands, 798 irreducible k-points): 33 s on 4 vCPUs (Intel Xeon).", "BoltzTraP2, band interpolation and search for valleys (8 atoms, 15 bands, 798 irreducible k-points): 23 s on 4 vCPUs (Intel Xeon).", "Together these used 33 vCPU-minutes."]}}